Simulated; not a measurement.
{"material": "ZrO2 with Y on 12.5% of the cation sites and compensating vacancies on 3.12% of the O sites, with the dopants clustered on neighbouring sites, stress-free", "series": ["ZrO2 with 4 Y on cation sites and 2 anion vacancies, in a cell of 32 formula units, stress-free: the dopants' arrangement changes", "ZrO2 with 4 X on cation sites and 2 anion vacancies, in a cell of 32 formula units, with the dopants clustered on neighbouring sites, stress-free: the element X changes"], "method": "Plane-wave PAW DFT in our DFT code, with static nuclei, in a neutral periodic cell of 32 formula units, Zr28Y4O62. Structures were searched with the learned potential PET-MAD, which also proposed the steps, and relaxed on r²SCAN+rVV10's forces at the k-point (¼, ¼, ¼). Values in r²SCAN, PBEsol and LDA are each relaxed again in that functional, on its own lattice, and HSE06's are single points on the r²SCAN+rVV10 structures. Energies, gaps and charges are taken on four k-points that include Γ, after a search for lower electronic states, which also tries spin in the main method, and in the others if the gap is narrow. A gap is between the last filled and the first empty level there, a defect's included. The smooth cutoff is centred at 570 eV, or 510 eV in HSE06. The cell's edges are free and its angles held, but for the monoclinic phase's own. The polar phase's long axis is a, its polar and spacer layers alternate along b, and its polar axis is c. Space groups are those of the pure oxides. Each phase was tested for a plateau by relaxing its atoms further, towards 0.001 eV/Å, and then its cell if they moved, and any fall of over 0.5 meV per formula unit was kept. Coordinations are Hoppe's effective ones, with their weighted bond lengths. PET-MAD tried each compensating vacancy or guest anion on each site in turn, separately in each stress-free phase. With several such vacancies that reaches only a few of their arrangements, so a phase's lowest one may lie several to tens of meV per formula unit under the one that is given. The search for the tetragonal phase leans against forms in which Hf and Zr lose their eighth bond, and of two searches for a sevenfold phase, one that keeps it whole is preferred to one that half collapses. Two cells' levels are lined up by the mean electrostatic potential at their O atoms. There is no vibrational, surface or interface energy.", "known_errors": ["The checks against measurements give mean differences, for r²SCAN+rVV10 unless another method is named. Our marks were set beforehand. A value's is in brackets, and changes between compositions or stresses have to be within 50% of their size, with 80% going the right way.", "The polar phase's lattice constants, against measured ones of HfO2 with Ce, Y or Zr and of ZrO2: 0.6% off on 16 values (mark 1%). This met our marks.", "The HSE06 gap, against a film of Hf0.5Zr0.5O2: 6% too high on 1 value (mark 10%). This met our marks.", "The tetragonal phase's energy over the monoclinic's at 0 K, against the heats of that change in hot HfO2 and ZrO2: 28% too high on 2 values (mark 30%); the change is 98% off. This missed our marks.", "Whether the dopants with which one lab found a high remanent polarisation (Y, La, Sr, Ba, Nd, Sm and Er) favour polar over monoclinic HfO2, at 6.25%, more than those with a low one (Al, Ga, In, Mg, Co and Ni): 42 of 42 pairs go the right way. This met our marks. The order within either group wasn't tested.", "Which way HfO2's phases move with more Y, Sr, Ba, Mg or Ce, against experiment: 5 of 6 go the right way. This met our marks. The wrong one is Mg's.", "Other dopants weren't checked, nor the effects of vacancies or strain.", "VASP's r²SCAN+rVV10 differs by 6% on 23 energies (of 36 meV per formula unit on average).", "In undoped crystals, on 33 energies (of 47 meV per formula unit on average), the differences from the RPA are 6% for r²SCAN+rVV10, 33% for r²SCAN, 13% for PBEsol, 35% for LDA and 50% for HSE06.", "A doped cell's stress-free phases are searched twice, the second time harder. So a lower form may remain.", "Another quasi-random arrangement of the dopants changed 84 energies between phases by 24% on average, and 28 meV per formula unit at most."], "doubts": ["Some of these results are doubtful; see the notes after them."], "energy_over_the_polar_phase_meV_per_formula_unit": {"monoclinic (P2₁/c)": {"r²SCAN+rVV10": -14.3, "r²SCAN": -31.4, "PBEsol": -33.3, "LDA": -15.7, "HSE06": -45.7, "methods_agree_on_the_sign": "yes"}, "antipolar orthorhombic (Pbca)": {"r²SCAN+rVV10": -6.2, "r²SCAN": -4.8, "PBEsol": -3.2, "LDA": -1.3, "HSE06": -3.0, "methods_agree_on_the_sign": "too close to tell"}, "tetragonal (P4₂/nmc)": {"r²SCAN+rVV10": -31.9, "r²SCAN": -24.4, "PBEsol": -29.1, "LDA": -47.7, "HSE06": -22.8, "methods_agree_on_the_sign": "yes"}}, "lowest_of_these": {"r²SCAN+rVV10": "tetragonal", "r²SCAN": "monoclinic", "PBEsol": "monoclinic", "LDA": "tetragonal", "HSE06": "monoclinic"}, "changes": {"from": "ZrO2 with Y on 12.5% of the cation sites and compensating vacancies on 3.12% of the O sites, stress-free", "the polar phase's own energy, in meV per formula unit": {"r²SCAN+rVV10": -14.1, "r²SCAN": -11.5, "PBEsol": -12.3, "LDA": -17.9, "HSE06": -11.2, "methods_agree_on_the_sign": "yes"}, "the monoclinic (P2₁/c) phase's energy over the polar phase's, in meV per formula unit": {"r²SCAN+rVV10": 15.1, "r²SCAN": 11.1, "PBEsol": 9.7, "LDA": 15.5, "HSE06": 8.5, "methods_agree_on_the_sign": "yes", "note": "In the other case a lower cell wasn't counted."}, "the antipolar orthorhombic (Pbca) phase's energy over the polar phase's, in meV per formula unit": {"r²SCAN+rVV10": 12.4, "r²SCAN": 10.3, "PBEsol": 11.8, "LDA": 19.4, "HSE06": 10.3, "methods_agree_on_the_sign": "yes", "note": "In the other case a lower cell wasn't counted."}, "the tetragonal (P4₂/nmc) phase's energy over the polar phase's, in meV per formula unit": {"r²SCAN+rVV10": 21.8, "r²SCAN": 19.2, "PBEsol": 19.9, "LDA": 25.8, "HSE06": 19.7, "methods_agree_on_the_sign": "yes", "note": "In the other case a lower cell wasn't counted."}, "the polar phase's gap, in eV": {"r²SCAN+rVV10": 0.37, "r²SCAN": 0.34, "PBEsol": 0.31, "LDA": 0.33, "HSE06": 0.41, "methods_agree_on_the_sign": "yes", "note": "In the other case a lower cell wasn't counted."}, "the polar phase's last filled and first empty levels, in eV": {"HSE06": [-0.04, 0.36]}}, "phases": {"polar orthorhombic (Pca2₁)": {"search": "PET-MAD relaxed 275 starts, of which 182 kept this phase, and r²SCAN+rVV10 refined 18.", "r²SCAN+rVV10": {"a_b_c_A": [5.258, 5.108, 5.139], "volume_per_cation_site_A3": 34.51, "by_element": {"Y": {"coordination": 6.6, "bond_A": 2.273, "bader_charge_e": 2.24}, "Zr": {"coordination": 6.5, "bond_A": 2.143, "bader_charge_e": 2.69}, "O": {"coordination": 3.4, "bond_A": 2.155, "bader_charge_e": -1.36}}, "mean_anion_shifts_from_fluorite_A": {"tetragonal_along_a": 0.29, "polar_along_c": 0.207, "antipolar_along_c": 0.192}, "rms_shift_from_the_pure_phase_A": 0.22}, "r²SCAN": {"a_b_c_A": [5.276, 5.118, 5.151]}, "PBEsol": {"a_b_c_A": [5.242, 5.096, 5.125]}, "LDA": {"a_b_c_A": [5.194, 5.062, 5.087]}, "gap_eV": {"r²SCAN+rVV10": 4.24, "r²SCAN": 4.27, "PBEsol": 3.77, "LDA": 3.77, "HSE06": 5.37}, "lowest_sites_found": [{"what": "anion vacancy", "bonded_sites": ["Y", "Zr", "Zr"], "nearest_dopant_A": 2.0, "nearest_vacancy_A": 5.8}, {"what": "anion vacancy", "bonded_sites": ["Y", "Y", "Zr"], "nearest_dopant_A": 2.1, "nearest_vacancy_A": 5.8}]}, "monoclinic (P2₁/c)": {"search": "PET-MAD relaxed 171 starts, of which 170 kept this phase, and r²SCAN+rVV10 refined 14.", "r²SCAN+rVV10": {"a_b_c_A": [5.347, 5.191, 5.226], "angles_deg": [90.0, 90.0, 98.9], "volume_per_cation_site_A3": 35.83, "by_element": {"Y": {"coordination": 6.1, "bond_A": 2.235, "bader_charge_e": 2.23}, "Zr": {"coordination": 6.5, "bond_A": 2.139, "bader_charge_e": 2.67}, "O": {"coordination": 3.4, "bond_A": 2.149, "bader_charge_e": -1.35}}}, "r²SCAN": {"a_b_c_A": [5.367, 5.206, 5.233], "angles_deg": [90.0, 90.0, 99.0]}, "PBEsol": {"a_b_c_A": [5.333, 5.182, 5.218], "angles_deg": [90.0, 90.0, 99.2]}, "LDA": {"a_b_c_A": [5.284, 5.142, 5.184], "angles_deg": [90.0, 90.0, 99.2]}, "gap_eV": {"r²SCAN+rVV10": 3.99, "r²SCAN": 4.06, "PBEsol": 3.6, "LDA": 3.54, "HSE06": 5.12}, "last_filled_and_first_empty_levels'_shifts_from_the_polar_phase_eV": {"HSE06": [-0.03, -0.29]}, "lowest_sites_found": [{"what": "anion vacancy", "bonded_sites": ["Y", "Zr", "Zr"], "nearest_dopant_A": 2.1, "nearest_vacancy_A": 5.7}, {"what": "anion vacancy", "bonded_sites": ["Y", "Y", "Zr"], "nearest_dopant_A": 2.1, "nearest_vacancy_A": 5.7}]}, "antipolar orthorhombic (Pbca)": {"search": "PET-MAD relaxed 171 starts, of which 171 kept this phase, and r²SCAN+rVV10 refined 18.", "r²SCAN+rVV10": {"a_b_c_A": [5.256, 5.084, 5.152], "volume_per_cation_site_A3": 34.41, "by_element": {"Y": {"coordination": 6.4, "bond_A": 2.271, "bader_charge_e": 2.24}, "Zr": {"coordination": 6.6, "bond_A": 2.141, "bader_charge_e": 2.68}, "O": {"coordination": 3.4, "bond_A": 2.152, "bader_charge_e": -1.36}}}, "r²SCAN": {"a_b_c_A": [5.269, 5.096, 5.165]}, "PBEsol": {"a_b_c_A": [5.24, 5.075, 5.138]}, "LDA": {"a_b_c_A": [5.194, 5.042, 5.096]}, "gap_eV": {"r²SCAN+rVV10": 4.2, "r²SCAN": 4.21, "PBEsol": 3.67, "LDA": 3.67, "HSE06": 5.32}, "last_filled_and_first_empty_levels'_shifts_from_the_polar_phase_eV": {"HSE06": [0.01, -0.04]}, "lowest_sites_found": [{"what": "anion vacancy", "bonded_sites": ["Y", "Zr", "Zr"], "nearest_dopant_A": 2.0, "nearest_vacancy_A": 4.8}, {"what": "anion vacancy", "bonded_sites": ["Y", "Zr", "Zr"], "nearest_dopant_A": 2.0, "nearest_vacancy_A": 4.8}]}, "tetragonal (P4₂/nmc)": {"search": "PET-MAD relaxed 171 starts, of which 171 kept this phase, and r²SCAN+rVV10 refined 15.", "r²SCAN+rVV10": {"a_b_c_A": [5.17, 5.12, 5.118], "volume_per_cation_site_A3": 33.87, "by_element": {"Y": {"coordination": 7.6, "bond_A": 2.319, "bader_charge_e": 2.26}, "Zr": {"coordination": 6.8, "bond_A": 2.158, "bader_charge_e": 2.69}, "O": {"coordination": 3.5, "bond_A": 2.173, "bader_charge_e": -1.36}}, "rms_shift_from_the_pure_phase_A": 0.17, "share_of_Hf_and_Zr_with_eight_bonds_of_those_that_vacancies_allow": 0.95}, "r²SCAN": {"a_b_c_A": [5.192, 5.131, 5.13]}, "PBEsol": {"a_b_c_A": [5.15, 5.106, 5.104]}, "LDA": {"a_b_c_A": [5.092, 5.066, 5.064]}, "gap_eV": {"r²SCAN+rVV10": 4.18, "r²SCAN": 4.2, "PBEsol": 3.66, "LDA": 3.62, "HSE06": 5.29}, "last_filled_and_first_empty_levels'_shifts_from_the_polar_phase_eV": {"HSE06": [0.16, 0.08]}, "lowest_sites_found": [{"what": "anion vacancy", "bonded_sites": ["Zr", "Zr", "Zr", "Zr"], "nearest_dopant_A": 4.3, "nearest_vacancy_A": 5.7}, {"what": "anion vacancy", "bonded_sites": ["Zr", "Zr", "Zr", "Zr"], "nearest_dopant_A": 4.0, "nearest_vacancy_A": 5.7}]}, "non-polar orthorhombic (Pbcn)": {"search": "PET-MAD relaxed 387 starts, of which 0 kept this phase, and r²SCAN+rVV10 refined 2.", "not_found": "In r²SCAN+rVV10 it relaxed to a structure nearer to the tetragonal phase. It ended 0.19 Å rms from the pure tetragonal phase, with 1 atom over 0.7 Å from its sites, and 14% of the way to the polar phase. That end lies at -7.0 meV per formula unit from the polar phase."}}, "r²SCAN+rVV10_structure_of_the_polar_phase": {"cell_A": [[10.517, 0.0, 0.0], [0.0, 10.215, 0.0], [0.0, 0.0, 10.278]], "fractional_positions": {"Y": "0.0008 0.0066 0.9972; 0.0044 0.2424 0.2509; 0.2638 0.0004 0.2645; 0.2585 0.2328 0.0191", "Zr": "0.0152 0.0070 0.4999; 0.9866 0.2377 0.7463; 0.9873 0.5105 0.0135; 0.0094 0.4987 0.5073; 0.9833 0.7386 0.2752; 0.9846 0.7401 0.7506; 0.2362 0.0078 0.7527; 0.2664 0.2412 0.4999; 0.2357 0.5069 0.2466; 0.2417 0.5148 0.7347; 0.2634 0.7359 0.9943; 0.2605 0.7434 0.4918; 0.5144 0.0083 0.9974; 0.5185 0.0122 0.4978; 0.4943 0.2481 0.2526; 0.4798 0.2428 0.7528; 0.5145 0.5067 0.9922; 0.5171 0.5079 0.4977; 0.4843 0.7414 0.2407; 0.4837 0.7448 0.7453; 0.7423 0.0158 0.2437; 0.7333 0.0110 0.7463; 0.7672 0.2460 0.9985; 0.7671 0.2404 0.4964; 0.7332 0.5117 0.2462; 0.7332 0.5045 0.7470; 0.7621 0.7466 0.9964; 0.7570 0.7469 0.5047", "O": "0.1331 0.1003 0.1341; 0.1295 0.1283 0.3904; 0.1358 0.1373 0.6280; 0.1148 0.1460 0.8707; 0.1092 0.3960 0.1197; 0.1712 0.3907 0.4077; 0.0763 0.4029 0.6733; 0.1264 0.6617 0.1333; 0.1093 0.6188 0.3793; 0.1368 0.6438 0.6245; 0.1137 0.5979 0.8791; 0.1451 0.8671 0.3841; 0.0705 0.8996 0.6650; 0.1743 0.8854 0.9086; 0.4026 0.1120 0.1298; 0.3828 0.1198 0.3862; 0.3862 0.1082 0.6298; 0.3668 0.0996 0.8772; 0.3307 0.3425 0.1965; 0.4311 0.3498 0.4315; 0.3152 0.3437 0.6738; 0.4103 0.3573 0.9153; 0.3826 0.5972 0.1195; 0.3615 0.6142 0.3694; 0.3830 0.6088 0.6175; 0.3619 0.6106 0.8658; 0.3317 0.8367 0.1504; 0.4134 0.8598 0.4043; 0.3204 0.8472 0.6578; 0.4326 0.8439 0.9134; 0.6397 0.1479 0.1245; 0.6249 0.1433 0.3742; 0.6343 0.1435 0.6238; 0.6103 0.1439 0.8748; 0.5781 0.4071 0.1646; 0.6788 0.4048 0.4147; 0.5666 0.4065 0.6727; 0.6738 0.4040 0.9167; 0.6336 0.6451 0.1237; 0.6107 0.6458 0.3748; 0.6337 0.6401 0.6262; 0.6110 0.6457 0.8741; 0.5862 0.9008 0.1679; 0.6757 0.9059 0.4203; 0.5721 0.9039 0.6673; 0.6857 0.9127 0.9231; 0.8755 0.1258 0.1238; 0.8710 0.1030 0.3769; 0.8841 0.1048 0.6229; 0.8577 0.1164 0.8679; 0.8421 0.3786 0.1474; 0.9235 0.3465 0.4259; 0.8200 0.3444 0.6684; 0.9378 0.3484 0.9118; 0.8783 0.6262 0.1344; 0.8608 0.6116 0.3787; 0.8852 0.6063 0.6294; 0.8519 0.6028 0.8802; 0.8654 0.8718 0.1683; 0.9179 0.8424 0.4348; 0.8181 0.8415 0.6800; 0.9294 0.8240 0.9185"}}, "notes_on_the_results": {"doubts": ["The cell that is listed as the polar phase is strongly distorted, and lies 29% of the way to the tetragonal phase. The other energies count from it."]}, "run_times": ["one phase's search with PET-MAD, and its r²SCAN+rVV10 relaxations in our DFT code, 10 runs (94 atoms): 634 to 4,930 s each on 8 vCPUs (AMD EPYC, Intel Xeon).", "tighter r²SCAN+rVV10 relaxations of the phases in our DFT code, 4 runs (94 atoms): 46 to 231 s each on 8 vCPUs (AMD EPYC, Intel Xeon).", "r²SCAN+rVV10 single points in our DFT code, with a search for lower electronic states and Bader charges (94 atoms): 530 s on 16 vCPUs (AMD EPYC).", "the phases, bands and saddle relaxed again in r²SCAN, in our DFT code, with steps from PET-MAD (94 atoms): 766 s on 8 vCPUs (Intel Xeon).", "tighter r²SCAN relaxations of the phases in our DFT code (94 atoms): 625 s on 8 vCPUs (Intel Xeon).", "r²SCAN single points in our DFT code, with a search for lower electronic states (94 atoms): 314 s on 16 vCPUs (AMD EPYC).", "the phases, bands and saddle relaxed again in PBEsol, in our DFT code, with steps from PET-MAD (94 atoms): 1,260 s on 8 vCPUs (AMD EPYC).", "tighter PBEsol relaxations of the phases in our DFT code (94 atoms): 733 s on 8 vCPUs (Intel Xeon).", "PBEsol single points in our DFT code, with a search for lower electronic states (94 atoms): 66 s on 16 vCPUs (Intel Xeon).", "the phases, bands and saddle relaxed again in LDA, in our DFT code, with steps from PET-MAD (94 atoms): 583 s on 8 vCPUs (Intel Xeon).", "tighter LDA relaxations of the phases in our DFT code (94 atoms): 168 s on 8 vCPUs (Intel Xeon).", "LDA single points in our DFT code, with a search for lower electronic states (94 atoms): 53 s on 16 vCPUs (AMD EPYC).", "HSE06 single points in our DFT code, with a search for lower electronic states (94 atoms): 2,182 s on 16 vCPUs (AMD EPYC)."]}